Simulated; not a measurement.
{"formula": "Pd3Ge4", "space_group": "R-3m", "property": "plasma frequency and Fermi velocity", "method": {"name": "r²SCAN", "program": "The DFT code and BoltzTraP2 26.3.1", "known_error": "In our tests on 28 metals, its plasma frequencies missed the measured ones by 13% in the median and were mostly too high, most of all in the magnets Fe and FeSn, at 1.7 and 2.6 times the measured."}, "notes": ["BoltzTraP2 interpolated the bands from 564 irreducible k-points. The sums over the Fermi surface are at 300 K, without spin–orbit coupling. The plasma frequency is Drude's, unscreened. All electrons are taken to have one mean free path λ, which isn't calculated. Correlations that make electrons heavier are left out."], "structure": {"cell": {"a": 3.941, "c": 27.169}, "sites": [["Pd", "3a", 0, 0, 0], ["Pd", "6c", 0, 0, 0.0989], ["Ge", "6c", 0, 0, 0.1951], ["Ge", "6c", 0, 0, 0.3805]], "relaxed_in": "r²SCAN", "starting_structure": "a calculated one from the Alexandria database"}, "values": {"plasma_frequency_eV": 6.31, "rms_fermi_velocity_1e5_m_per_s": 8.42, "resistivity_times_mean_free_path_1e-16_ohm_m2": 11.2, "lowest_plasma_frequency_eV": 5.23, "highest_plasma_frequency_eV": 6.78, "resistivity_times_mean_free_path_along_best_axis_1e-16_ohm_m2": 9.6, "resistivity_times_mean_free_path_along_worst_axis_1e-16_ohm_m2": 16.5}, "ground_state": {"method": "r²SCAN", "program": "dft", "energy_above_hull_meV_per_atom": 125, "magnetic_order": "none"}, "notes_on_the_results": {"notes": ["The plasma frequency is 6.78 eV in the ab plane and 5.23 along c, with a root mean square of 6.31. On their own k-mesh, these sums have 0.37 states per eV and atom at the Fermi level.", "The resistivity times λ is 9.60 × 10⁻¹⁶ Ω m² in the ab plane and 16.5 along c, with a harmonic mean of 11.2."]}, "run_times": {"this_property": ["r²SCAN single point with band energies, 2 runs (7 atoms, 432 k-points): 19 s (bands at 198 k-points) and 24 s (bands at 80 k-points) on 4 vCPUs (AMD EPYC).", "r²SCAN single point with band energies, 3 runs (7 atoms, 432 k-points): from 9 s to 13 s (both of those: bands at 320 k-points) on 16 vCPUs (AMD EPYC), summing to 33 s.", "BoltzTraP2, band interpolation and Boltzmann transport, 3 runs (7 atoms, 6 bands): from 11 s (198 irreducible k-points) to 16 s (564 irreducible k-points) on 4 vCPUs (AMD EPYC), summing to 39 s.", "Together these used 14 vCPU-minutes."]}}